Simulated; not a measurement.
{"formula": "BaCd2Ti2O7", "space_group": "Imm2", "property": "relaxed structure and formation energy", "method": {"name": "r²SCAN", "program": "dft", "known_error": "On oxides and halides in our tests, it missed measured formation enthalpies by 0.07 eV per atom and volumes by 1% on average. Its competing phases and elements may have used any of our builds. Put on one zero, their energies agreed within 0.13 meV per atom in nine of ten, but about one magnetic run in fifty ended in another state."}, "notes": ["A learned potential took the relaxation's first steps, and DFT finished it. No distortion of lower symmetry was looked for, except any that an order of spins or orbitals brings, so the crystal may be unstable against one.", "The hull is built from a list of measured and predicted phases of these elements, in the same method. Most of those were relaxed by a learned potential and then loosely by DFT, which in a few left the potential's cell as it was.", "In our tests the cohesive energies of 22 transition metals missed by 0.4 eV per atom on average, and a compound carries its elements' errors in proportion.", "A label such as O1 counts that element's sites, in the structure's order.", "The formation energy is relative to bcc Ba, hcp Cd, ω-Ti (lower in r²SCAN than its usual form) and O₂ molecules.", "Our list of phases has no other structure of this formula, so none was compared.", "The gap in r²SCAN is typically 20 to 30% too narrow, by our tests."], "values": {"formation_energy_eV_per_atom": -2.627, "energy_above_hull_meV_per_atom": 64, "cohesive_energy_eV_per_atom": 5.41, "band_gap_eV": 2.29, "gap_is_direct": false, "least_direct_gap_eV": 3.08, "density_g_per_cm3": 5.53, "volume_Å3_per_atom": 14.27, "magnetic_order": "none", "dimensions_of_bonding": 3, "is_polar": true, "nearest_neighbours_Å": {"Ti–O": 1.79, "Cd–O": 2.16, "Ba–O": 2.68}, "neighbours": {"Ba": "8 O (2 at 2.68, 4 at 2.76 and 2 at 2.82 Å)", "Cd": "5 O (4 at 2.16 to 2.23 and 1 at 2.77 Å) [1 more O at 3.07 Å]", "Ti": "5 O at 1.79 to 1.99 Å [TiO₅ square pyramid]", "O1": "2 Ti at 1.91 Å (141° apart) and 2 Ba at 2.68 Å", "O2": "2 Ti at 1.96 Å (155° apart), 1 Cd at 2.77 Å and 1 Ba at 2.82 Å", "O3": "1 Ti at 1.99 Å and 3 Cd (2 at 2.16 and 1 at 2.23 Å)", "O4": "1 Ti at 1.79 Å, 1 Cd at 2.22 Å (Ti–O–Cd 109°) and 2 Ba at 2.76 Å"}, "shortest_distances_of_other_pairs_Å": {"Cd–Ti": 3.27, "Cd–Cd": 3.37, "Ti–Ti": 3.6, "Ba–Ti": 3.64, "Ba–Ba": 3.83}, "lowest_mixture_of_other_formulas": [{"formula": "BaTiO3", "space_group": "R3m", "share_of_atoms": 0.417, "formation_energy_eV_per_atom": -3.408, "structure_is_from": "the Materials Project"}, {"formula": "CdTiO3", "space_group": "R-3", "share_of_atoms": 0.417, "formation_energy_eV_per_atom": -2.547, "structure_is_from": "the Materials Project"}, {"formula": "CdO", "space_group": "Fm-3m", "share_of_atoms": 0.167, "formation_energy_eV_per_atom": -1.257, "structure_is_from": "the Materials Project"}], "energy_above_that_mixture_meV_per_atom": 64}, "structure": {"cell": {"a": 3.827, "b": 16.89, "c": 5.297}, "sites": [["Ba", "2a", 0, 0, 0], ["Cd", "4d", 0, 0.2743, 0.4619], ["Ti", "4d", 0, 0.3935, 0.9762], ["O", "2b", 0, 0.5, 0.8551], ["O", "4d", 0, 0.1117, 0.3968], ["O", "4d", 0, 0.2795, 0.8826], ["O", "4d", 0, 0.3975, 0.3132]], "relaxed_in": "r²SCAN", "before_relaxation": {"source": "a calculated one from the Alexandria database", "space_group": "Imm2", "cell": {"a": 3.856, "b": 16.982, "c": 5.463}, "sites": [["Ba", "2a", 0, 0, 0], ["Cd", "4d", 0, 0.2747, 0.4578], ["Ti", "4d", 0, 0.3941, 0.9732], ["O", "2b", 0, 0.5, 0.8469], ["O", "4d", 0, 0.1108, 0.3976], ["O", "4d", 0, 0.2804, 0.8692], ["O", "4d", 0, 0.3983, 0.3037]]}}, "notes_on_the_results": {"notes": ["Through its 8 O, Ba shares faces with 2 Ba, edges with 4 Ti, and corners with 6 Cd and 4 Ti. Through its 5 O, Cd shares edges with 2 Ti, and corners with 3 Ba, 6 Cd (Cd–O–Cd 100 to 125°) and 2 Ti. Through its 5 O, Ti shares edges with 2 Ba and 2 Cd, and corners with 2 Ba, 2 Cd and 3 Ti (Ti–O–Ti 141 to 155°).", "No moments survive from a start with parallel spins.", "The band gap is indirect, from a point near k = (0.47, 0.08, 0.02) to Γ. The least direct gap lies at Γ. Here k is in the reciprocal axes of the conventional cell."]}, "run_times": {"relaxation_and_ground_state": ["The learned potential PET-MAD, first guess at the structure, which DFT may not use (12 atoms): 17 s on 4 vCPUs (Intel Xeon).", "r²SCAN single point, 2 runs (12 atoms): 23 s (64 k-points, spin-polarised) and 36 s (240 k-points) on 4 vCPUs (Intel Xeon).", "r²SCAN relaxation (12 atoms, 64 k-points, 7 steps): 41 s on 4 vCPUs (Intel Xeon).", "r²SCAN single point with band energies, 2 runs (12 atoms, 64 k-points): 20 s (bands at 25 k-points) and 38 s (bands at 79 k-points) on 4 vCPUs (Intel Xeon).", "Together these used 12 vCPU-minutes."]}}